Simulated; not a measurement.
{"formula": "La6Ag5Sn", "space_group": "Immm", "property": "Bader charges", "method": {"name": "r²SCAN, with Bader's analysis of the density", "program": "our DFT code", "known_error": "In our tests on over 100 crystals, our DFT code's and VASP's mean charges of an element differed by 0.01 e in the median, and by about 0.3 e at most, in perchlorates, where our DFT code's match a calculation with all the electrons."}, "notes": ["Sites are numbered by element in the order of the structure's list, and are given only where an element's atoms differ by 0.05 e or more.", "A Bader charge is not an oxidation state: in a salt it's usually smaller, and in an alloy it also counts how the atoms share the space.", "Our own script averages the atoms' charges, and gives any maximum of the density on a bond between two like atoms of a non-metal or metalloid to those atoms.", "Electrons between the atoms, as in an electride, count as an atom's unless the density has a maximum there.", "The values leave out spin–orbit coupling."], "values": {"mean_charges_e": {"La": 1.32, "Ag": -1.27, "Sn": -1.55}, "charges_of_unlike_sites_e": {"Ag1": -1.21, "Ag2": -1.36, "Ag3": -1.21}, "mean_basin_volumes_Å3": {"La": 25.1, "Ag": 30.6, "Sn": 36.9}}, "structure": {"cell": {"a": 5.415, "b": 7.731, "c": 16.274}, "sites": [["La", "4g", 0, 0.2449, 0], ["La", "8l", 0, 0.253, 0.3309], ["Ag", "2b", 0, 0.5, 0.5], ["Ag", "4i", 0, 0, 0.1664], ["Ag", "4j", 0.5, 0, 0.3331], ["Sn", "2c", 0.5, 0.5, 0]], "relaxed_in": "r²SCAN", "starting_structure": "a calculated one from the Alexandria database"}, "ground_state": {"method": "r²SCAN", "program": "our DFT code", "energy_above_hull_meV_per_atom": 38, "magnetic_order": "none"}, "run_times": {"this_property": ["Our DFT code, r²SCAN single point with Bader charges (12 atoms, 243 k-points): 74 s on 4 vCPUs (Intel Xeon)."]}}